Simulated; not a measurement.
{"material": "amorphous SiO₂/largely crystalline HfO₂ with an oxide layer of 75% Ca and 25% V", "family": "dipole layers between amorphous silica and largely crystalline hafnia", "design": {"dopant": "Ca", "codopant": "V", "share": 25}, "added_cations_1e14_per_cm2": {"Ca": 5.44, "V": 1.81}, "method": "Learned potentials made this structure. NEP89 quenched the two films, and PET-MAD relaxed them, and then, with every mass set to 25 u, melted the middle of the stack at 5000 K, held it at 3200 K for 4.5 ps, cooled it to 1400 K in 9 ps and then to 100 K, and relaxed it. r²SCAN at 500 eV (PAW, Γ point, dipole correction) then relaxed it for up to 12 steps, towards 0.12 eV/Å. Atoms tagged 0 stayed where the potentials put them, and those tagged 2 moved as one body. The undoped stacks' and crystalline oxides' values were calculated beforehand in the DFT code, with the same PAW files. A threshold shift is the vacuum step of a blank, which is the same stack with a layer of HfO₂, less this stack's.", "check_against_measurements": "This method missed its check: for six elements, differences between mean shifts were 0.32 V off, where 0.25 was allowed and predicting no change gives 0.44. That supports a large change's direction, and not its size. The other quantities are unchecked. No measured shift was compared for Ca. No measured shift was compared for V.", "limits": "There is no silicon channel, gate metal or fixed charge, and the layer was put at the interface by hand. The potentials have no explicit long-range electrostatics. PET-MAD's energies favour large dipoles more than r²SCAN's do, so it probably exaggerates differences between layers. The slab's free faces can set its gap. The melt's height is fixed by an assumed volume for each oxide, which the added thickness mostly repeats.", "note": "This is one small glass. Its step scatters from glass to glass by 0.6 to 1.2 V, depending on the layer, so only the mean of many is a prediction. A state's shares are as the DFT code divides it among the atoms, and another division would give other shares.", "zero_of_the_shifts": "The blank only adds HfO₂ to HfO₂, which should shift nothing, yet its vacuum step lies 0.26 ± 0.05 V from that of the stack with no layer, for an unknown cause. So the zero of these shifts is unsure by about that much, and those from the blank were mostly more negative than the measured ones.", "threshold_shift_of_all_cells_V": {"mean": -0.585, "standard_error": 0.078, "cells": 127, "mean_from_the_stack_with_no_layer": -0.326}, "r2SCAN": {"vacuum_step_hafnia_less_silica_eV": -0.758, "slab_gap_eV": 2.656, "highest_filled_state_shares": {"O": 0.94, "Si": 0.0, "Hf": 0.05, "Ca": 0.01, "V": 0.0}, "lowest_empty_state_shares": {"O": 0.28, "Si": 0.01, "Hf": 0.04, "Ca": 0.0, "V": 0.67}, "threshold_shift_V": -0.922, "largest_force_left_eV_per_angstrom": 0.093, "dopants": {"Ca": {"effective_coordination_number": 4.78, "oxygen_bond_angstrom": 2.335, "share_of_its_oxygens_on_Si": 0.65, "share_of_its_oxygens_on_Hf": 0.54}, "V": {"effective_coordination_number": 3.71, "oxygen_bond_angstrom": 1.698, "share_of_its_oxygens_on_Si": 0.25, "share_of_its_oxygens_on_Hf": 0.75}}, "Si_O_Si_bridges": 40, "oxygens_on_one_Si": 16, "O_O_bonds": 0}, "structure_from_the_learned_potentials": {"cell_angstrom": [10.5, 10.5, 29.0], "elements": "O O Si O O Si O Si Si O O O Si O O O O O O O O O O Si O O O O O Si Si O Si Si O O O O Si O O O O Si Si O Si Si Si O O Si Si O Si O O O Si O O O Si O Si O O Si O O O Si O O Hf O O O Hf O Hf O O O O O O Hf O O Hf O O O O O Hf O Hf O Hf O Hf O Hf Hf O Hf Hf Hf O Hf O O Hf O O Hf O Hf O Hf O O O O O O O O Hf Hf O Hf O O O O Hf O Hf O O O Ca O V O O Ca O V O O Ca Ca Ca O O O O Ca O", "tags": "1011100100000111101111000110011001011110001000101000001011010010000110101212212112111221121111211222112222122221212121221122122111121112222112121111111111111111111", "positions_angstrom": [[6.822, 7.382, 11.609], [4.267, 9.809, 8.797], [2.224, 2.623, 10.428], [0.243, 3.378, 13.266], [0.746, 2.215, 10.974], [1.011, 0.326, 6.75], [6.202, 9.382, 6.876], [7.826, 0.465, 12.155], [4.406, 6.244, 7.218], [1.91, 1.123, 5.648], [3.037, 5.492, 7.609], [6.726, 3.792, 5.189], [10.164, 8.204, 6.637], [1.181, 6.6, 9.899], [9.259, 1.239, 12.52], [1.435, 7.436, 12.342], [8.873, 3.494, 11.34], [7.624, 4.59, 7.607], [2.826, 8.544, 14.775], [7.544, 8.141, 14.188], [2.285, 8.987, 10.307], [2.876, 1.138, 10.055], [8.337, 10.475, 7.867], [10.288, 6.881, 9.178], [7.386, 8.302, 8.915], [1.869, 3.751, 9.3], [8.1, 9.639, 11.204], [5.408, 3.419, 7.47], [9.9, 5.67, 8.172], [3.961, 7.302, 14.927], [6.598, 7.256, 13.32], [10.489, 1.35, 7.455], [3.357, 1.663, 6.175], [2.207, 7.429, 10.854], [8.288, 2.269, 6.535], [3.314, 3.333, 11.369], [3.566, 6.666, 11.007], [0.969, 1.143, 15.423], [7.843, 8.158, 10.53], [9.252, 4.658, 5.685], [2.946, 2.609, 7.456], [0.332, 9.541, 6.024], [4.976, 7.478, 13.641], [2.288, 4.052, 7.784], [7.985, 3.82, 6.217], [8.599, 2.178, 9.171], [7.784, 2.782, 10.407], [4.647, 9.438, 7.256], [2.773, 10.178, 9.338], [0.233, 6.815, 6.002], [1.908, 10.267, 7.974], [6.268, 4.406, 8.46], [8.918, 1.454, 7.773], [4.84, 5.424, 5.852], [2.463, 1.809, 15.181], [10.433, 8.205, 8.251], [6.717, 5.631, 13.574], [6.576, 3.863, 9.959], [7.622, 9.087, 7.53], [9.169, 7.217, 10.339], [4.16, 0.255, 6.403], [5.475, 5.844, 8.427], [10.106, 2.616, 12.034], [4.175, 7.852, 7.009], [10.364, 5.351, 6.64], [8.543, 8.26, 6.477], [1.026, 4.237, 6.783], [6.127, 4.284, 14.338], [5.455, 4.418, 15.862], [4.233, 2.712, 5.258], [6.997, 1.58, 11.173], [5.255, 3.833, 5.874], [3.464, 3.024, 18.125], [6.749, 0.761, 23.751], [6.987, 2.399, 19.712], [6.752, 4.26, 23.761], [1.498, 0.759, 23.752], [9.38, 4.008, 16.422], [2.793, 9.501, 23.382], [2.908, 0.731, 19.665], [6.342, 5.871, 19.511], [9.519, 2.509, 21.992], [5.696, 0.787, 20.137], [6.268, 2.356, 17.853], [2.871, 7.812, 19.8], [9.19, 7.761, 23.804], [6.797, 6.007, 21.799], [3.561, 4.563, 16.893], [5.902, 4.107, 20.192], [6.794, 9.511, 21.794], [1.682, 9.636, 19.604], [8.392, 8.872, 18.426], [2.806, 9.233, 17.774], [5.712, 7.826, 19.997], [6.798, 2.517, 21.797], [0.194, 7.978, 20.055], [10.362, 4.442, 18.076], [1.546, 6.005, 21.799], [2.796, 2.505, 23.385], [6.75, 7.762, 23.753], [6.863, 9.644, 19.646], [8.652, 3.183, 18.766], [8.045, 9.507, 23.378], [4.266, 9.503, 21.992], [0.132, 0.759, 22.278], [8.046, 2.507, 23.382], [0.696, 2.548, 18.166], [8.046, 6.008, 23.384], [2.794, 6.002, 23.387], [0.131, 7.758, 22.278], [3.939, 7.755, 23.809], [1.627, 9.877, 16.229], [3.944, 4.253, 23.811], [8.19, 0.711, 19.628], [5.38, 7.755, 22.282], [7.1, 5.347, 17.814], [4.268, 6.005, 21.999], [9.695, 1.134, 18.325], [1.497, 7.754, 23.754], [0.134, 4.258, 22.282], [3.137, 4.178, 20.419], [2.113, 2.58, 19.689], [9.19, 0.755, 23.803], [9.517, 9.509, 21.986], [1.83, 5.253, 17.897], [3.938, 0.75, 23.805], [1.548, 2.515, 21.798], [8.682, 1.055, 16.622], [0.517, 4.468, 20.072], [0.459, 10.037, 17.87], [7.402, 3.67, 16.844], [5.385, 4.257, 22.286], [7.366, 3.322, 14.777], [2.322, 5.792, 19.841], [2.967, 1.859, 13.682], [4.27, 2.507, 21.998], [1.544, 9.506, 21.795], [9.194, 4.256, 23.805], [5.38, 0.755, 22.279], [8.279, 6.638, 19.823], [4.333, 8.031, 18.265], [1.501, 4.258, 23.76], [3.268, 0.696, 16.073], [9.518, 6.008, 21.995], [7.46, 9.862, 15.479], [4.671, 7.605, 16.335], [1.417, 8.69, 13.582], [0.307, 8.932, 14.892], [4.379, 5.944, 18.537], [4.437, 0.992, 17.986], [9.976, 6.511, 17.787], [9.362, 7.541, 18.959], [3.231, 5.863, 15.008], [0.365, 0.728, 20.161], [9.565, 2.337, 14.904], [5.032, 5.224, 11.432], [2.477, 4.142, 13.453], [1.602, 10.072, 12.853], [5.696, 9.556, 18.035], [2.482, 3.372, 15.654], [5.092, 3.748, 13.236], [4.724, 1.678, 12.468], [6.887, 0.336, 13.426]]}, "structure_after_r2SCAN": {"cell_angstrom": [10.5, 10.5, 29.0], "elements": "O O Si O O Si O Si Si O O O Si O O O O O O O O O O Si O O O O O Si Si O Si Si O O O O Si O O O O Si Si O Si Si Si O O Si Si O Si O O O Si O O O Si O Si O O Si O O O Si O O Hf O O O Hf O Hf O O O O O O Hf O O Hf O O O O O Hf O Hf O Hf O Hf O Hf Hf O Hf Hf Hf O Hf O O Hf O O Hf O Hf O Hf O O O O O O O O Hf Hf O Hf O O O O Hf O Hf O O O Ca O V O O Ca O V O O Ca Ca Ca O O O O Ca O", "tags": "1011100100000111101111000110011001011110001000101000001011010010000110101212212112111221121111211222112222122221212121221122122111121112222112121111111111111111111", "positions_angstrom": [[6.878, 7.446, 11.553], [4.267, 9.809, 8.797], [2.272, 2.632, 10.398], [0.311, 3.449, 13.179], [0.791, 2.219, 10.924], [1.011, 0.326, 6.75], [6.202, 9.382, 6.876], [7.914, 0.486, 12.16], [4.406, 6.244, 7.218], [1.91, 1.123, 5.648], [3.037, 5.492, 7.609], [6.726, 3.792, 5.189], [10.164, 8.204, 6.637], [1.193, 6.582, 9.868], [9.341, 1.29, 12.457], [1.447, 7.405, 12.312], [8.923, 3.548, 11.284], [7.624, 4.59, 7.607], [2.963, 8.594, 14.61], [7.711, 8.11, 14.15], [2.29, 8.963, 10.28], [2.904, 1.133, 10.04], [8.337, 10.475, 7.867], [10.288, 6.881, 9.178], [7.386, 8.302, 8.915], [1.861, 3.759, 9.288], [8.18, 9.693, 11.154], [5.408, 3.419, 7.47], [9.9, 5.67, 8.172], [4.099, 7.364, 14.768], [6.738, 7.295, 13.253], [10.489, 1.35, 7.455], [3.357, 1.663, 6.175], [2.215, 7.408, 10.827], [8.288, 2.269, 6.535], [3.393, 3.365, 11.276], [3.574, 6.648, 10.984], [1.143, 1.205, 15.33], [7.896, 8.212, 10.504], [9.252, 4.658, 5.685], [2.946, 2.609, 7.456], [0.332, 9.541, 6.024], [5.114, 7.538, 13.494], [2.288, 4.052, 7.784], [7.985, 3.82, 6.217], [8.599, 2.178, 9.171], [7.81, 2.804, 10.409], [4.647, 9.438, 7.256], [2.774, 10.173, 9.336], [0.233, 6.815, 6.002], [1.908, 10.267, 7.974], [6.268, 4.406, 8.46], [8.918, 1.454, 7.773], [4.84, 5.424, 5.852], [2.612, 1.893, 15.032], [10.433, 8.205, 8.251], [6.827, 5.657, 13.419], [6.594, 3.868, 9.954], [7.622, 9.087, 7.53], [9.2, 7.241, 10.34], [4.16, 0.255, 6.403], [5.475, 5.844, 8.427], [10.164, 2.674, 11.966], [4.175, 7.852, 7.009], [10.364, 5.351, 6.64], [8.543, 8.26, 6.477], [1.026, 4.237, 6.783], [6.294, 4.303, 14.204], [5.673, 4.51, 15.73], [4.233, 2.712, 5.258], [7.049, 1.608, 11.204], [5.255, 3.833, 5.874], [3.714, 3.094, 17.926], [7.02, 0.836, 23.546], [7.25, 2.467, 19.521], [7.023, 4.336, 23.556], [1.769, 0.834, 23.547], [9.609, 4.031, 16.241], [3.064, 9.577, 23.178], [3.191, 0.809, 19.471], [6.591, 5.965, 19.33], [9.79, 2.584, 21.787], [5.971, 0.834, 19.915], [6.52, 2.444, 17.667], [3.132, 7.897, 19.604], [9.462, 7.836, 23.599], [7.068, 6.083, 21.594], [3.771, 4.639, 16.726], [6.183, 4.19, 19.987], [7.065, 9.586, 21.589], [1.965, 9.715, 19.422], [8.672, 9.012, 18.124], [3.095, 9.348, 17.59], [5.943, 7.929, 19.8], [7.069, 2.593, 21.592], [0.45, 8.061, 19.833], [10.608, 4.497, 17.881], [1.817, 6.08, 21.594], [3.067, 2.58, 23.18], [7.021, 7.837, 23.548], [7.145, 9.71, 19.438], [8.908, 3.259, 18.595], [8.316, 9.583, 23.173], [4.537, 9.579, 21.787], [0.403, 0.834, 22.073], [8.317, 2.582, 23.177], [0.958, 2.619, 17.972], [8.317, 6.083, 23.18], [3.066, 6.078, 23.182], [0.402, 7.833, 22.074], [4.21, 7.83, 23.604], [1.857, 9.952, 16.082], [4.215, 4.328, 23.606], [8.463, 0.781, 19.476], [5.651, 7.83, 22.077], [7.384, 5.469, 17.65], [4.539, 6.081, 21.794], [9.959, 1.195, 18.167], [1.768, 7.83, 23.55], [0.406, 4.334, 22.077], [3.39, 4.252, 20.21], [2.367, 2.643, 19.499], [9.461, 0.831, 23.598], [9.788, 9.584, 21.781], [2.06, 5.353, 17.701], [4.209, 0.825, 23.6], [1.819, 2.59, 21.593], [8.904, 1.057, 16.51], [0.767, 4.548, 19.869], [0.72, 10.084, 17.728], [7.629, 3.78, 16.68], [5.656, 4.333, 22.081], [7.55, 3.367, 14.623], [2.58, 5.868, 19.647], [2.995, 1.93, 13.5], [4.542, 2.583, 21.793], [1.815, 9.581, 21.59], [9.465, 4.331, 23.6], [5.651, 0.831, 22.074], [8.474, 6.905, 19.655], [4.589, 8.115, 18.081], [1.772, 4.333, 23.555], [3.481, 0.79, 15.867], [9.789, 6.083, 21.79], [7.658, 9.755, 15.594], [4.85, 7.658, 16.153], [1.466, 8.695, 13.513], [0.446, 8.951, 14.879], [4.621, 6.024, 18.363], [4.701, 1.064, 17.769], [10.159, 6.567, 17.601], [9.615, 7.677, 18.728], [3.384, 5.923, 14.837], [0.656, 0.826, 19.969], [9.691, 2.288, 14.782], [5.169, 5.348, 11.437], [2.507, 4.241, 13.321], [1.601, 10.077, 12.764], [6.004, 9.609, 17.785], [2.67, 3.452, 15.497], [5.237, 3.752, 13.136], [4.783, 1.725, 12.352], [7.042, 0.307, 13.46]]}, "run_times": ["melt and quench of 2 cells with the learned potential PET-MAD, 64 runs (163 atoms): 2,409 to 5,309 s each on 4 vCPUs (AMD EPYC, Intel Xeon).", "r²SCAN relaxation, 127 runs (163 atoms): 123 to 1,104 s each on 16 vCPUs (AMD EPYC, Intel Xeon).", "HSE06 single point, 4 runs (163 atoms): 705 to 958 s each on 16 vCPUs (AMD EPYC, Intel Xeon)."]}